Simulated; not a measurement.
{"film": "amorphous In–Ga–Zn oxide (In:Ga:Zn = 1:1:2)", "defect": "a proton", "series": "Protons in whole cells of amorphous In–Ga–Zn oxides, from film to film", "method": "Plane-wave PAW DFT in our DFT code, at the one k-point (¼, ¼, ¼) and at the film's own fixed lattice. r²SCAN found the structures, with the middle of a smooth cutoff at 330 eV in the searches and then at 540 eV. HSE06, DD-PBE0 and HISS are single points at those structures, at 510 eV. DD-PBE0 has 1/ε∞ = 0.28 of exact exchange, by the film's calculated ε∞, and HISS is a double range-separated hybrid. An even number of electrons was relaxed without spin, and then tested for a lower magnetic state in r²SCAN, but not in the hybrids. \"HSE06, relaxed\" has each structure converged again in HSE06. The search alone was at the k-point (½, ½, ½). A site is named by the metals about its O in the perfect film. The proton was relaxed from three starts on every O, and from more on the lower ones, with no anneal of the film. The hydride was relaxed in holes throughout the cell, and again about the lowest. A minimum or a hop wasn't kept if its atoms that move over 0.5 Å are 20 or more, and form a chain across the cell, and so join their own images. A glass can relax for good when it's disturbed. So at low or limiting minima the defect was undone and the film relaxed, and any gain of over 0.05 eV was added back there, and at each minimum that is nearer to that film than to the first. That test can miss a gain, so a low site may still owe some of its depth to one. It can also find a gain that a form hadn't taken, which puts that form too high. At −1, H was also searched throughout the cell as a hydroxyl beside two electrons that metals trap, mostly by drawing two metals together as the O between them made way. That search was at (¼, ¼, ¼), and passed over any form whose undoing left the glass itself lower. Each such form has its own correction for images. It had no hops, so how fast it arises is unknown. The table's energies are r²SCAN single points at 540 eV on the search's structures. An O's lowest minimum may also be one that the search for hops came upon, and the low sites were searched hardest. The cell's lowest were relaxed again at 540 eV. A linear fit of ours, of the hybrids' energies to interatomic distances, then picked any further minima of charge +1 that a hybrid might put under the lowest, and up to three of those were converged too. One was passed over if it lay in another relaxed film, or if its own or a neighbour's undoing showed a gain in r²SCAN, or by that fit one of over half its depth in a hybrid. No value is the fit's. A formation energy has the Fermi level at the same method's conduction edge, with the atoms at rest, counts O from ½O₂ and H from ½H₂, and has Kumagai and Oba's correction for a charge's images, as the mean over the cell's converged structures at that charge. The level is the Fermi level at which the lowest forms that were found at the two charges tie, wherever they lie in the cell. It's counted from that edge, so one in the gap is negative. Lengths, charges and harmonic wavenumbers are r²SCAN's. In, Ga and Zn count as bonded to O within 2.65, 2.35 and 2.5 Å, and to H within 2.45, 2.2 and 2.25. A bond to O is broken or made if it passes that by 0.15 Å on both sides.", "film's_making": "The film is modelled by 8 cubic, periodic and stoichiometric cells of 162 atoms, with no surface and no hydrogen of their own. A learned potential cooled each from a melt, at 30 K/ps from 1,900 to 700 K, at no pressure. Most compositions were cooled more slowly, but those like this one then tend to crystallise. r²SCAN relaxed the cells to zero pressure, though a cube keeps a shear stress of about 1 GPa, and aged them: it put a vacancy (neutral, and +2) or a proton at each O, or a hydride beside each metal atom, relaxed, undid that and relaxed again, and kept any form that was over 0.04 eV lower with no O–O or metal–metal bond. A wider search can still find lower ones. A sputtered or ALD film isn't made so, and its structure may differ.", "known_errors": "In six cells of different compositions, r²SCAN's search for the proton went on with more starts at every O and about 70% more hops, which lowered the lowest site in one, by 0.06 eV. An anneal by a learned potential, of 32 ps at up to 900 K, then led to a deeper site in two, by 0.12 and 0.18 eV (9 and 15% of the long-range barrier), or in all six, by up to 0.5, if changes that span the cell count. None of those cells was of lowered density. Some of a site's depth in a hybrid may be a gain of the film's that r²SCAN lacks. The remaining tests were of defects at single sites in such films. Forms in five compositions were relaxed again in cells eight times as large, in r²SCAN at the lower cutoff and with no new search. Some bare vacancies then gave their electrons to the band, and fell by 0.4 to 1.5 eV (30% of r²SCAN's gap or more), so the small cell can hold forms that a film wouldn't. They were all three neutral ones whose filled level lay within 0.3 eV of the conduction edge, three of 13 from there to 0.7, and seven of nine at +1 within 0.6, but none of 13 deeper forms. With electrons kept at the defect, 39 levels moved by 0.05 eV (root mean square; 4% of that gap), and 81 formation energies by 0.06, but 20 others, in which more than five atoms move over 0.5 Å, by 0.18 (15%). At the same structures, 16 r²SCAN levels differed in VASP by 0.04 eV, and 40 formation energies by 0.07 (root mean squares; 3 and 5% of the gap). From each method's conduction edge, 29 levels lay on average 0.57 eV higher in r²SCAN than in the RPA with G₀W₀'s edge, and 0.40 higher in HSE06 (19 and 14% of G₀W₀'s gap). DD-PBE0's and HISS's differed from the RPA's by 2 and 5% of it (root mean squares), though their gaps are 17% wider. Those tests were made before the hydroxyl was searched at −1. With about twice the starts its energy stayed within 0.05 eV at 17 of 24 sites, fell at six, by up to 0.3 eV (about 25% of r²SCAN's gap), and rose at one, by 0.4. A site then also starts from the whole cell's other minima, which lowered about one in eight, by a median of 0.3 eV and up to 1.2. Others may be missed by as much. In cells eight times as large, 20 forms with two electrons trapped beside one H were relaxed again too. Five of the nine whose filled level lay over r²SCAN's conduction edge or within 0.3 eV of it gave them to the band, but none of 11 deeper ones. With their electrons kept, their levels moved by 0.05 eV (root mean square; 3% of r²SCAN's gap). With the hydroxyl, 13 r²SCAN levels differed in VASP by 0.02 eV (2% of the gap), and 11 lay on average 0.57 eV over the RPA's, HSE06's 0.36 over, DD-PBE0's 0.04 under and HISS's 0.06 over (19, 12, 1 and 2% of G₀W₀'s gap). The correction for images puts its whole charge at the H, which by a model of two point charges lowers its level by about 0.02 eV.", "lab_check": "We found no measured thermodynamic level or formation energy of this defect in an amorphous film, so those and their trends with composition are unchecked. r²SCAN and HSE06 make H a shallow donor in crystalline ZnO, In₂O₃ and β-Ga₂O₃, as H or muonium is observed to be, while DD-PBE0 and HISS put its (+1/−1) level 0.3 eV under β-Ga₂O₃'s conduction edge. In dense amorphous InGaZnO₄ each method makes the lowest H⁺ stabler than the lowest H⁻ up to the conduction edge, in all eight cells, and in HSE06 no neutral atom was stable at any of 58 sites, as measured carriers and muons imply. A hydroxyl beside two trapped electrons, which was searched after that check, is stabler than the cell's lowest H⁺ at the edge in one of them in DD-PBE0 and HISS, and in none in r²SCAN or HSE06. With no bar set, H⁻'s filled level there (at the 50 or so sites where it stood out from the valence band) was on average 27% shallower in HSE06 than a measured state that grows with H but may be OH's, and 3 to 6% deeper in HISS and DD-PBE0. Five of hydrogen's harmonic wavenumbers in crystalline ZnO and In₂O₃ were 5.3% from measured ones in r²SCAN (root mean square, with the stretches' anharmonicity taken out), which just misses our bar of 5%. HSE06's gap of amorphous InGaZnO₄ is 21% under measured ones, and DD-PBE0's and HISS's are 8 to 9% over.", "cell": {"name": "cell 8", "atoms": "In18 Ga18 Zn36 O90", "side_Å": 12.73, "film's_density_g/cm³": 5.67, "defects_per_cm³": "5e+20"}, "table_in_r²SCAN": {"columns": "the O and its metals; and at its lowest minimum, H's distances to that O and to the next in Å, the furthest move of an atom of the film in Å, and the energy. Energies are in eV, over the table's lowest.", "rows": ["72 InGaZn 0.989 1.67 1.2 0.79", "73 InGaZn2 0.971 1.98 0.7 1.30", "74 In2Zn2 0.967 2.68 1.0 0.83", "75 InGaZn 0.980 2.22 0.4 0.62", "76 InGaZn2 1.007 1.58 0.5 0.74", "77 InGaZn 1.007 1.56 1.5 0.09", "78 In2Zn 0.967 2.83 0.5 0.65", "79 Ga2Zn 0.991 2.03 0.4 1.10", "80 InGaZn2 0.983 2.18 0.7 0.89", "81 Zn4 0.974 2.15 1.1 1.03", "82 InZn2 1.008 1.65 1.9 0.00", "83 In3Zn 0.978 2.00 1.0 0.52", "84 In3Zn 0.995 1.67 0.6 0.67", "85 InGa2 1.039 1.60 0.4 1.26", "86 In3Zn 0.975 2.45 0.8 1.20", "87 Ga2Zn2 0.977 2.02 1.8 0.48", "88 InGaZn2 0.991 1.85 0.8 1.12", "89 Ga2Zn 1.022 1.52 1.3 0.62", "90 InGaZn2 0.970 2.16 0.3 0.45", "91 Ga2Zn 0.978 2.38 0.5 1.10", "92 InGaZn 1.031 1.56 0.4 0.75", "93 InZn3 0.998 1.73 1.0 0.69", "94 Ga2Zn 0.975 2.63 0.3 1.48", "95 In2Ga 0.999 1.75 0.6 1.05", "96 InGaZn 0.979 1.99 1.3 0.31", "97 In2Zn2 0.985 1.83 0.9 0.40", "98 In2Zn2 1.052 1.42 0.4 0.68", "99 In2Zn 0.967 2.50 0.2 0.17", "100 Ga2Zn 0.993 1.87 0.4 0.80", "101 In2Ga 0.978 2.31 0.4 0.72", "102 GaZn3 1.045 1.51 1.1 0.33", "103 In2Zn2 0.979 2.02 1.3 0.85", "104 Ga2Zn 0.977 2.38 0.3 0.60", "105 Ga2Zn 0.973 2.07 0.2 1.22", "106 GaZn3 0.977 2.49 0.7 1.22", "107 InGaZn2 0.972 2.16 0.4 1.16", "108 In2Zn2 1.008 1.65 0.5 0.76", "109 In2Zn 0.987 2.03 0.4 0.92", "110 GaZn3 0.978 1.77 0.9 0.75", "111 GaZn2 0.971 2.40 0.2 0.55", "112 InGaZn2 0.985 2.13 1.5 1.40", "113 InGaZn2 0.988 1.81 0.7 0.90", "114 Ga2Zn 0.978 2.23 0.3 0.97", "115 In2GaZn 0.979 2.24 0.6 1.29", "116 GaZn2 0.988 1.73 0.9 0.36", "117 In2Ga 0.980 2.11 0.4 0.52", "118 In2Ga 0.971 2.13 1.6 0.15", "119 Ga2Zn 0.976 1.88 0.5 0.66", "120 GaZn2 1.023 1.58 0.4 0.73", "121 InZn2 0.970 2.32 1.0 0.45", "122 InZn3 0.995 1.61 0.7 1.07", "123 Zn4 0.979 1.97 1.3 0.66", "124 GaZn3 0.997 1.56 0.8 1.61", "125 InGaZn 0.981 2.06 1.3 0.61", "126 InGa2 0.983 2.12 0.4 1.10", "127 In2Ga 0.984 2.06 0.3 1.05", "128 In2GaZn 0.972 2.03 0.4 1.08", "129 InGa2Zn 0.976 1.98 1.4 0.72", "130 InGaZn2 1.007 1.71 1.3 0.68", "131 In2Zn2 0.977 2.05 0.6 0.64", "132 GaZn3 1.028 1.52 0.5 0.97", "133 In2Zn2 0.970 2.45 0.7 0.81", "134 In2GaZn 0.971 2.24 0.9 1.45", "135 Zn4 1.002 1.63 0.5 0.68", "136 In2Zn 0.971 2.33 0.4 0.34", "137 InGaZn2 1.019 1.61 0.9 0.47", "138 InGaZn2 0.993 1.72 1.2 1.13", "139 Zn4 0.982 2.12 1.4 0.80", "140 GaZn2 0.982 1.98 0.3 0.85", "141 In2Zn2 0.990 1.81 0.8 0.92", "142 In3Zn 0.979 1.97 0.4 0.75", "143 In2Ga 0.991 1.85 0.7 0.61", "144 InGaZn2 1.000 1.80 0.5 0.80", "145 InGaZn2 0.972 2.47 1.3 0.55", "146 InGaZn 1.037 1.47 1.2 0.31", "147 Ga2Zn 0.997 1.84 0.7 0.79", "148 InZn3 0.975 2.36 1.7 1.22", "149 InGaZn 0.978 2.12 1.0 0.55", "150 InZn3 1.008 1.64 0.9 0.70", "151 In3Zn 0.969 2.27 0.5 0.71", "152 Zn4 1.017 1.57 0.4 0.61", "153 GaZn2 0.976 1.99 0.3 0.92", "154 In2Ga 0.987 1.80 1.2 0.43", "155 InGa2Zn 0.975 2.56 0.7 1.81", "156 In2Zn2 0.980 2.00 0.8 0.98", "157 GaZn3 0.977 2.06 1.0 0.73", "158 InGaZn2 1.021 1.57 1.1 1.13", "159 InZn2 0.977 2.18 0.4 0.59", "160 GaZn3 0.983 2.03 0.5 1.03", "161 In2Zn2 0.989 1.72 1.3 0.58"], "mean_eV": 0.8, "standard_deviation_eV": 0.34, "mean_by_metals_eV": {"InZn2": "0.35 at 3 sites", "InGaZn": "0.50 at 8 sites", "In2Zn": "0.52 at 4 sites", "In2Ga": "0.65 at 7 sites", "GaZn2": "0.68 at 5 sites", "In2Zn2": "0.74 at 10 sites", "Zn4": "0.76 at 5 sites", "In3Zn": "0.77 at 5 sites", "InGaZn2": "0.91 at 14 sites", "InZn3": "0.92 at 4 sites", "Ga2Zn": "0.93 at 10 sites", "GaZn3": "0.95 at 7 sites", "In2GaZn": "1.28 at 3 sites"}}, "cell's_gap_eV": {"r²SCAN": 1.32, "HSE06": 2.43, "DD-PBE0": 3.41, "HISS": 3.34, "HSE06, relaxed": 2.46}, "lowest_at_charge_+1": [{"site": "O 82 (InZn2)", "its_metals_in_the_perfect_film_(and_how_many_O_each_has)": "Zn at 1.82 Å (4 O), Zn at 1.91 Å (4 O), In at 2.14 Å (6 O)", "hydrogen_is": "a hydroxyl", "hydrogen": [{"nearest_O_Å": 1.007, "next_O_Å": 1.65, "between_those_O_Å": 2.65, "nearest_O's_metals": "Zn at 1.90 Å (4 O), Zn at 2.06 Å (4 O), In at 2.32 Å (6 O)", "Bader_charge_e": 0.64}], "H's_wavenumbers_cm⁻¹": [2896, 1137, 1069], "film's_change": {"furthest_move": "Zn by 1.85 Å", "move_over_0.5_Å": "3 Zn and 3 O", "bonds_broken": "1 In–O and 5 Zn–O", "bonds_made": "1 In–O and 6 Zn–O"}, "atoms_within_3.5_Å_xyz": "H 0.00 0.00 0.00; O 0.98 -0.21 -0.06; O -1.53 0.59 0.19; Zn 1.56 -0.16 -1.87; Zn 2.06 1.06 1.14; Zn -1.09 2.48 0.73; Ga -2.49 -0.57 1.29; In 1.86 -2.13 0.89; O -1.14 -1.94 -1.95; Zn -2.46 1.18 -1.39; O 0.37 1.01 -3.04; O 0.93 2.45 1.94; O 2.26 -0.56 2.30; O -1.59 -0.81 2.82", "formation_energy_eV": {"r²SCAN": -1.14, "HSE06": -1.02, "DD-PBE0": -0.64, "HISS": -0.76, "HSE06, relaxed": -0.97}, "notes": ["This site came from another search of the cell, and was added once this one had ended. No hop from it or form at −1 about it was tried here, so the long-range barrier and D hold only once it's in equilibrium with the other sites. The lowest way out of it that a search at a single site found was 0.95 eV high in r²SCAN."]}, {"site": "O 77 (InGaZn)", "its_metals_in_the_perfect_film_(and_how_many_O_each_has)": "Ga at 1.83 Å (4 O), Zn at 1.98 Å (4 O), In at 2.11 Å (5 O)", "hydrogen_is": "a hydroxyl", "hydrogen": [{"nearest_O_Å": 1.007, "next_O_Å": 1.56, "between_those_O_Å": 2.57, "nearest_O's_metals": "Ga at 1.87 Å (4 O), In at 2.16 Å (5 O)", "Bader_charge_e": 0.63}], "H's_wavenumbers_cm⁻¹": [2856, 1244, 1006], "film's_change": {"furthest_move": "Zn by 1.46 Å", "move_over_0.5_Å": "2 Zn and 3 O", "bonds_broken": "1 Ga–O and 3 Zn–O", "bonds_made": "3 Zn–O"}, "atoms_within_3.5_Å_xyz": "H 0.00 0.00 0.00; O -0.07 -0.35 0.94; O 0.28 0.47 -1.47; Ga 1.51 -1.14 1.56; Zn 2.28 0.71 -1.01; O -0.55 2.47 0.82; Ga -0.09 -0.99 -2.47; In -1.43 0.84 2.14; In -0.26 2.49 -1.31; O 0.96 -2.21 -1.49; O 2.95 -0.37 0.66; Zn -2.55 -1.76 -0.72; O 1.81 2.55 -0.72; O -3.20 -0.23 0.20; Ga 0.11 -3.22 -0.24; Zn 1.30 2.78 1.24; O 1.17 -2.97 1.33; O -1.69 -1.83 -2.44; O -1.59 -3.10 0.29", "formation_energy_eV": {"r²SCAN": -1.05, "HSE06": -0.86, "DD-PBE0": -0.46, "HISS": -0.58, "HSE06, relaxed": -0.82}}, {"site": "O 77 (InGaZn)", "its_metals_in_the_perfect_film_(and_how_many_O_each_has)": "Ga at 1.83 Å (4 O), Zn at 1.98 Å (4 O), In at 2.11 Å (5 O)", "hydrogen_is": "a hydroxyl", "hydrogen": [{"nearest_O_Å": 0.993, "next_O_Å": 1.7, "between_those_O_Å": 2.69, "nearest_O's_metals": "Ga at 1.89 Å (4 O), In at 2.15 Å (5 O)", "Bader_charge_e": 0.62}], "H's_wavenumbers_cm⁻¹": [3133, 1194, 902], "film's_change": {"furthest_move": "Zn by 1.90 Å", "move_over_0.5_Å": "2 Zn, 1 Ga, 3 In and 7 O", "bonds_broken": "5 In–O and 4 Zn–O", "bonds_made": "4 In–O, 1 Ga–O and 5 Zn–O"}, "atoms_within_3.5_Å_xyz": "H 0.00 0.00 0.00; O 0.20 -0.29 0.93; O -0.36 0.48 -1.59; Ga 1.92 -0.97 1.30; Ga 0.38 -0.96 -2.39; O 1.62 -1.69 -1.16; In -0.75 1.07 2.30; O 0.15 2.51 0.94; In 0.23 2.48 -1.30; Zn -2.37 0.79 -1.29; O -2.81 -0.21 0.32; Ga 0.35 -3.03 -0.52; Zn -2.38 -2.04 0.31; O -1.83 2.67 -0.83; O -0.65 -2.49 -2.15; O 1.64 -2.80 1.24", "formation_energy_eV": {"r²SCAN": -1.03, "HSE06": -0.78, "DD-PBE0": -0.35, "HISS": -0.3, "HSE06, relaxed": -0.74}}], "lowest_H⁻_at_charge_−1,_from_156_starts": [{"hydrogen_is": "H on metal", "hydrogen": [{"nearest_O_Å": 2.571, "its_metals": "Zn at 1.62 Å (3 O), Zn at 1.69 Å (3 O)", "Bader_charge_e": -0.42}], "H's_wavenumbers_cm⁻¹": [1632, 1082, 484], "film's_change": {"furthest_move": "O by 1.82 Å", "move_over_0.5_Å": "1 O and 1 Zn", "bonds_broken": "2 Zn–O", "bonds_made": "1 In–O and 1 Zn–O"}, "atoms_within_3.5_Å_xyz": "H 0.00 0.00 0.00; Zn 1.11 -1.14 0.32; Zn -0.74 0.73 1.34; O -1.67 0.60 -1.85; In -2.39 -0.96 -0.64; O 0.13 2.41 1.44; O -2.62 0.75 0.78; O 0.64 -1.90 2.09; Zn -0.40 1.97 -2.22; O 0.85 -2.79 -0.74; O 3.02 -0.77 0.32; O -2.14 -2.49 0.70; O -1.36 0.29 3.15", "formation_energy_eV": {"r²SCAN": 0.84, "HSE06": 0.65, "DD-PBE0": 0.18, "HISS": 0.06, "HSE06, relaxed": 0.62}}, {"hydrogen_is": "H on metal", "hydrogen": [{"nearest_O_Å": 2.475, "its_metals": "Ga at 1.57 Å (3 O), Zn at 1.82 Å (4 O)", "Bader_charge_e": -0.44}], "H's_wavenumbers_cm⁻¹": [1962, 862, 641], "film's_change": {"furthest_move": "Ga by 1.11 Å", "move_over_0.5_Å": "1 Ga, 1 Zn and 2 O", "bonds_broken": "1 Ga–O and 1 Zn–O", "bonds_made": "1 Zn–O"}, "atoms_within_3.5_Å_xyz": "H 0.00 0.00 0.00; Ga 0.88 1.27 0.28; Zn -0.68 -1.31 1.07; O -1.09 -2.13 -0.64; O -1.99 0.04 1.57; O 2.53 0.39 0.51; Ga -0.53 -1.38 -2.18; O 1.23 -0.96 -2.14; O 0.90 2.34 -1.21; O 0.18 2.22 1.68; O -1.33 0.21 -2.56; Ga 2.64 -0.79 -0.97; O 0.74 -1.98 2.29; Ga -1.10 1.25 2.67; Zn -0.37 1.86 -2.60", "formation_energy_eV": {"r²SCAN": 0.85, "HSE06": 0.68, "DD-PBE0": 0.25, "HISS": 0.24, "HSE06, relaxed": 0.65}}], "level_(+1/−1)_with_H⁻_alone_at_−1,_from_the_conduction_edge_eV": {"r²SCAN": 0.99, "HSE06": 0.83, "DD-PBE0": 0.41, "HISS": 0.41, "HSE06, relaxed": 0.8}, "methods_agree_on_its_sign": true, "lowest_hydroxyls_beside_two_trapped_electrons_at_charge_−1,_from_405_starts": [{"hydrogen_is": "a hydroxyl", "hydrogen": [{"nearest_O_Å": 0.968, "next_O_Å": 2.41, "between_those_O_Å": 2.94, "nearest_O's_metals": "Zn at 1.98 Å (4 O), In at 2.24 Å (6 O), In at 2.39 Å (6 O)", "Bader_charge_e": 0.55}], "trapped_electrons": {"of_the_highest_filled_level": "In with 4 O has 21% (and gains 0.68 e), Ga with 4 O has 13% (and gains 0.33 e)", "closest_of_those_metals": "In–Ga at 2.76 Å, against 3.12 in the perfect film"}, "H's_wavenumbers_cm⁻¹": [3699, 845, 716], "film's_change": {"furthest_move": "O by 2.43 Å", "move_over_0.5_Å": "4 O, 2 Zn and 1 Ga", "bonds_broken": "1 In–O, 1 Ga–O and 5 Zn–O", "bonds_made": "1 Ga–O and 5 Zn–O"}, "atoms_within_3.5_Å_xyz": "H 0.00 0.00 0.00; O 0.74 -0.54 0.30; O -2.11 -1.16 0.04; Zn 1.29 0.26 2.03; O -0.59 0.72 2.36; In -0.56 -2.54 0.38; O 1.01 0.63 -2.41; In 2.23 -0.75 -1.36; Ga -2.66 0.30 -1.01; Zn -0.97 2.32 1.37; In -0.73 -0.75 -2.69; O 0.26 -2.35 -1.66; O -2.09 2.05 -0.35; Zn 1.44 2.37 -1.28; O 0.48 3.10 0.34; In -2.70 -0.59 1.96", "formation_energy_eV": {"r²SCAN": -0.05, "HSE06": -0.21, "DD-PBE0": -0.58, "HISS": -0.35, "HSE06, relaxed": -0.25}, "notes": ["Here, in r²SCAN, the highest filled level lies over the conduction edge or within 0.3 eV of it, so in a larger cell the band may take its electrons.", "The film doesn't go back once this form is undone, but in r²SCAN stays 0.34 eV over where it began, which could hide a gain of its own."]}], "that_level_with_the_lower_of_H⁻_and_a_hydroxyl_beside_two_trapped_electrons_eV": {"r²SCAN": 0.54, "HSE06": 0.41, "DD-PBE0": 0.03, "HISS": 0.21, "HSE06, relaxed": 0.36}, "methods_agree_on_that_one's_sign": true, "note_on_it": "In r²SCAN it rests on a shallow trap, whose electrons the band may take in a larger cell.", "notes": ["The defect was undone at 70 minima of charge +1, and gains of up to 0.05 eV were added back at 22 of all 360."], "run_times": ["rough r²SCAN relaxations of a search, in our DFT code, 180 runs (162 to 163 atoms): 87 to 3,465 s each on 4 vCPUs (AMD EPYC, Intel Xeon).", "r²SCAN single points at the search's sites, with the search for lower states, in our DFT code, 4 runs (163 atoms): 85 to 103 s each on one H200.", "rough r²SCAN relaxations of a search, in our DFT code, 2 runs (162 to 163 atoms): 45 to 58 s each on 8 vCPUs (AMD EPYC, Intel Xeon).", "r²SCAN single points at the search's sites, with the search for lower states, in our DFT code (163 atoms): 16 s on one H100.", "r²SCAN relaxation and single point, in our DFT code, 9 runs (163 atoms): 12 to 26 s each on one H200.", "single points in HSE06, DD-PBE0, HISS, with the search for lower states, in our DFT code, 20 runs (162 to 163 atoms): 36 to 70 s each on one H200.", "HSE06 relaxation and single point, in our DFT code, 10 runs (162 to 163 atoms): 19 to 33 s each on one H200.", "r²SCAN relaxation and single point, in our DFT code, 3 runs (162 to 163 atoms): 287 to 508 s each on 8 vCPUs (AMD EPYC, Intel Xeon).", "single points in r²SCAN, HSE06, DD-PBE0, HISS, with the search for lower states, in our DFT code (162 atoms): 154 s on one H200.", "single points in HSE06, with the search for lower states, in our DFT code (162 atoms): 38 s on one H200.", "the whole cell's rough r²SCAN force constants, by finite differences, in our DFT code, 17 runs (163 atoms): 114 to 157 s each on one H200.", "r²SCAN saddle search and single point, in our DFT code, 10 runs (163 atoms): 13 to 23 s each on one H200.", "HSE06 saddle search and single point, in our DFT code, 9 runs (163 atoms): 26 to 46 s each on one H200.", "the molecule H₂ in each method, in our DFT code (2 atoms): 43 s on one H200.", "r²SCAN saddle search and single point, in our DFT code, 4 runs (163 atoms): 217 to 335 s each on 8 vCPUs (AMD EPYC, Intel Xeon).", "single points in HSE06, DD-PBE0, HISS, with the search for lower states, in our DFT code, 8 runs (162 to 163 atoms): 38 to 58 s each on one H100.", "HSE06 saddle search and single point, in our DFT code, 4 runs (163 atoms): 31 to 39 s each on one H100.", "the whole cell's rough r²SCAN force constants, by finite differences, in our DFT code, 5 runs (163 atoms): 134 to 189 s each on one H100.", "r²SCAN relaxation and single point, in our DFT code, 3 runs (162 to 163 atoms): 15 to 22 s each on one H100.", "HSE06 relaxation and single point, in our DFT code, 2 runs (163 atoms): 25 to 28 s each on one H100.", "r²SCAN force constants by finite differences, in our DFT code, 9 runs (163 atoms): 11 to 21 s each on one H200.", "r²SCAN force constants by finite differences, in our DFT code (163 atoms): 18 s on one H100.", "r²SCAN force constants by finite differences, in our DFT code (163 atoms): 583 s on 8 vCPUs (Intel Xeon)."]}